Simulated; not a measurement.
{"formula": "TiPd5Pt6", "space_group": "Immm", "property": "relaxed structure and formation energy", "method": {"name": "r²SCAN", "program": "dft", "known_error": "On alloys and other crystals with few anions or none in our tests, it missed measured formation enthalpies by 0.05 eV per atom and volumes by 1.5% on average. Its competing phases and elements may have used any of our builds. Put on one zero, their energies agreed within 0.13 meV per atom in nine of ten, but about one magnetic run in fifty ended in another state."}, "notes": ["A learned potential took the relaxation's first steps, and DFT finished it. No distortion of lower symmetry was looked for, except any that an order of spins or orbitals brings, so the crystal may be unstable against one.", "The values with spin–orbit coupling rest on a further run, with no atom moved. All the others leave it out.", "The hull is built from a list of measured and predicted phases of these elements, in the same method. Most of those were relaxed by a learned potential and then loosely by DFT, which in a few left the potential's cell as it was.", "In our tests the cohesive energies of 22 transition metals missed by 0.4 eV per atom on average, and a compound carries its elements' errors in proportion.", "The states at the Fermi level are averaged over about 0.1 eV.", "A label such as Pd1 counts that element's sites, in the structure's order.", "The formation energy is relative to ω-Ti (lower in r²SCAN than its usual form), fcc Pd (ferromagnetic in r²SCAN, unlike the real metal; the moments lower that metal by about 10 meV per Pd atom) and fcc Pt.", "Our list of phases has no other structure of this formula, so none was compared."], "values": {"formation_energy_eV_per_atom": -0.345, "energy_above_hull_meV_per_atom": 4, "cohesive_energy_eV_per_atom": 5.28, "band_gap_eV": 0.0, "states_at_fermi_level_per_eV_per_atom": 1.18, "unenhanced_sommerfeld_coefficient_mJ_per_K2_per_mol_of_atoms": 2.79, "density_g_per_cm3": 16.12, "volume_Å3_per_atom": 15.03, "magnetic_order": "none", "formation_energy_with_spin_orbit_eV_per_atom": -0.338, "band_gap_with_spin_orbit_eV": 0.0, "states_at_fermi_level_with_spin_orbit_per_eV_per_atom": 1.18, "dimensions_of_bonding": 3, "is_polar": false, "nearest_neighbours_Å": {"Pd–Pt": 2.72, "Ti–Pt": 2.72, "Pd–Pd": 2.74}, "neighbours": {"Ti": "8 Pt (4 at 2.72 and 4 at 2.74 Å) and 4 Pd at 2.75 Å [cuboctahedron]", "Pd1": "4 Pd at 2.74 Å and 8 Pt (4 at 2.79 and 4 at 2.82 Å) [cuboctahedron]", "Pd2": "4 Pd (2 at 2.74 and 2 at 2.79 Å) and 8 Pt (2 at 2.79, 4 at 2.80 and 2 at 2.81 Å) [cuboctahedron]", "Pd3": "8 Pt (2 at 2.72, 4 at 2.75 and 2 at 2.83 Å), 2 Ti at 2.75 Å and 2 Pd at 2.79 Å [cuboctahedron]", "Pt1": "6 Pd (2 at 2.72, 2 at 2.81 and 2 at 2.82 Å), 2 Ti at 2.72 Å and 4 Pt at 2.74 Å [cuboctahedron]", "Pt2": "1 Ti at 2.74 Å, 4 Pt (2 at 2.74 and 2 at 2.79 Å) and 7 Pd at 2.75 to 2.83 Å [cuboctahedron]"}, "shortest_distances_of_other_pairs_Å": {"Ti–Ti": 3.89}, "lowest_mixture_of_other_formulas": [{"formula": "TiPt8", "space_group": "I4/mmm", "share_of_atoms": 0.385, "formation_energy_eV_per_atom": -0.487, "structure_is_from": "the Materials Project"}, {"formula": "TiPd4Pt3", "space_group": "Immm", "share_of_atoms": 0.325, "formation_energy_eV_per_atom": -0.484, "structure_is_by_analogy": true}, {"formula": "Pd7Pt", "space_group": "Fm-3m", "share_of_atoms": 0.291, "formation_energy_eV_per_atom": -0.015, "structure_is_from": "Alexandria"}], "energy_above_that_mixture_meV_per_atom": 4}, "structure": {"cell": {"a": 3.889, "b": 7.902, "c": 11.737}, "sites": [["Ti", "2a", 0, 0, 0], ["Pd", "2d", 0.5, 0, 0.5], ["Pd", "4i", 0, 0, 0.3359], ["Pd", "4j", 0.5, 0, 0.1651], ["Pt", "4h", 0, 0.2591, 0.5], ["Pt", "8l", 0, 0.2457, 0.165]], "relaxed_in": "r²SCAN", "before_relaxation": {"source": "a calculated one from the Alexandria database", "space_group": "Immm", "cell": {"a": 3.927, "b": 7.964, "c": 11.829}, "sites": [["Ti", "2a", 0, 0, 0], ["Pd", "2d", 0.5, 0, 0.5], ["Pd", "4i", 0, 0, 0.3359], ["Pd", "4j", 0.5, 0, 0.1649], ["Pt", "4h", 0, 0.2589, 0.5], ["Pt", "8l", 0, 0.2456, 0.165]]}}, "notes_on_the_results": {"notes": ["The relaxed crystal is itself among the listed phases, one from Alexandria.", "No lower state came from starting with parallel or opposed spins."]}, "run_times": {"relaxation_and_ground_state": ["The learned potential PET-MAD, first guess at the structure, which DFT may not use (12 atoms): 13 s on 4 vCPUs (AMD EPYC).", "r²SCAN single point, 19 runs (12 atoms): from 14 s (189 k-points, light settings) to 48 s (189 k-points, spin-polarised, light settings) on 4 vCPUs (AMD EPYC), summing to 9.1 min.", "r²SCAN single point, 3 runs: from 14 s (12 atoms, 540 k-points) to 28 s (24 atoms, 144 k-points, spin-polarised, light settings) on 16 vCPUs (AMD EPYC), summing to 58 s.", "r²SCAN relaxation (12 atoms, 288 k-points, 5 steps): 18 s on 16 vCPUs (AMD EPYC).", "r²SCAN single point with band energies (12 atoms, 288 k-points, bands at 192 k-points): 20 s on 16 vCPUs (AMD EPYC).", "r²SCAN single point with density of states (12 atoms, 128 k-points, 1,024-point k-mesh for the density of states): 16 s on 16 vCPUs (AMD EPYC).", "r²SCAN+SOC single point with density of states (12 atoms, 128 k-points, 1,024-point k-mesh for the density of states): 45 s on 16 vCPUs (AMD EPYC).", "Together these used 79 vCPU-minutes."]}}